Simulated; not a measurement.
{"fragment": "HBr", "formula": "HBr", "face": "Mo(321)", "about": "Part of a network of reactions for the thermal atomic layer deposition of Mo on itself. The slab was cut from the crystal at rev-vdW-DF2's lattice (a = 3.149 Å), and is 8.2 Å thick, with its lowest 45% of atoms held. It has narrow (110) terraces, between close-packed steps. In rev-vdW-DF2's tests of this slab with Cl, CO and an adatom, a finer k-mesh than the energies' moved an energy of adsorption by up to 0.02 eV (0.9%), a wider cell (where the site was the same) by 0.010 eV (0.5%), and more held layers by 0.007 eV (0.4%), where the percentages are of those energies' mean size.", "method": "Plane-wave PAW DFT. rev-vdW-DF2 made the structures and vibrations, from starts that learned potentials proposed, and r²SCAN+rVV10, optB88-vdW and RPBE are single points on those structures. optB88-vdW is close kin to rev-vdW-DF2, so their agreement shows little, and RPBE has no dispersion, so it binds large fragments too weakly. A star marks what is adsorbed. Each fragment is alone in its cell on a clean face, where a film that grows is crowded and rough. Energies are electronic, with no zero-point energy unless they say so. The slab is Mo66, with its lowest 30 atoms held, in a cell of 1.11 nm² by 25 Å, with a dipole correction. Its k-mesh is 2×2 shifted for structures and 3×3 for energies, which are extrapolated from a Gaussian smearing of 0.2 eV. Each energy had a search for lower electronic states. rev-vdW-DF2's also tested for a magnet, and the other methods have spin only where it found one. Free molecules and solids were relaxed in rev-vdW-DF2 too, in cells and meshes of their own, and each method has one cutoff for them and the slab. Atoms count as bonded within 1.22 times the sum of their covalent radii plus 0.1 Å, and hollows of different stacking aren't told apart. Wavenumbers are with the slab held still, so by the reduced mass the stretch of a bond to one of its atoms is too low, by up to about half where that atom is much the lighter.", "search": "The learned potential PET-MAD relaxed 32 starts, which were made by docking it at random sites. It then tried 16 changes to the lowest. Another learned potential relaxed 48 more starts. DFT relaxed 5 of the proposed structures.", "known_errors": ["Against 9 binding energies of H, O and small molecules on Ru, Rh and Ir, derived from measurements, the mean absolute error was 0.33 eV (29% of the mean size) in rev-vdW-DF2, 0.49 (43%) in r²SCAN+rVV10, 0.33 (29%) in optB88-vdW and 0.29 (25%) in RPBE. In rev-vdW-DF2, all of them were too strong. RPBE's error is mostly that of NH₃ and two alkanes, which it binds too weakly or not at all. In rev-vdW-DF2, 7 differences between them of over 0.2 eV (0.61 on average) were 25% off, and 100% had the right sign. So rev-vdW-DF2 missed our pass mark (0.2 eV and 25%, with differences under 50% off and 85% right in sign). Trends between faces are barely tested. No measured case had a halogen, a precursor or a large ligand, or was on Mo or a compound.", "A random 75 early fragments were searched again, about three times as hard and from another seed. In rev-vdW-DF2 that found a state over 0.1 eV lower (3% of a mean formation energy) in 6 of them, by at most 0.8 eV. The larger ones among them had had about 50 to 65 starts on PET-MAD, where later ones have 112."], "first_starts_that_became_something_else_on_PET-MAD": {"Br* + H*": 22}, "adsorption_energy_eV": {"reaction": "HBr(g) → HBr*", "rev-vdW-DF2": -0.6, "r²SCAN+rVV10": -0.69, "optB88-vdW": -0.6, "RPBE": -0.11, "range": "0.58 eV, 116% of their mean size (0.09 eV without RPBE)", "signs": "agree"}, "desorption": {"about": "Whole, by detailed balance with an ideal gas, assuming that every collision sticks with no barrier, on 15 sites a nm². It may react sooner. The adsorbate's atoms vibrate harmonically on a rigid slab, with imaginary modes and those under 50 cm⁻¹ raised to that, which understates the entropy of what is loosely bound.", "°C": [200, 300, 400], "rev-vdW-DF2_zero_point_change_on_adsorbing_eV": 0.02, "free_energy_of_adsorption_at_10_Pa_eV": {"rev-vdW-DF2": [0.46, 0.67, 0.88], "r²SCAN+rVV10": [0.37, 0.58, 0.79], "optB88-vdW": [0.46, 0.67, 0.88]}, "log10_rate_constant_per_s": {"rev-vdW-DF2": [8.8, 9.8, 10.5], "r²SCAN+rVV10": [7.8, 9.0, 9.8], "optB88-vdW": [8.8, 9.8, 10.5], "range": [1.0, 0.8, 0.7]}, "unbound_at_this_structure_or_too_weakly_bound_for_a_rate_in": ["RPBE"]}, "in_rev-vdW-DF2": {"bonded": "Br to 2 Mo", "bonds_to_the_slab_Å": {"Br1–Mo(s)": [2.74, 2.8]}, "own_bonds_Å": {"Br1–H2": 1.5}, "bader_charge_e": -0.09, "bader_charges_e": {"Br1": -0.17, "H2": 0.08}, "work_function_eV": {"clean": 4.45, "with_it": 3.95}, "d_band_centre_of_the_bonded_atoms_when_clean_eV": -0.15, "largest_move_of_a_slab_atom_Å": 0.07, "wavenumbers_cm-1": "31 59 98 355 420 1891", "poses_and_their_eV_above_it_on_the_structures_mesh": [["Br to 2 Mo", 0.0], ["Br to 2 Mo", 0.02], ["Br to 1 Mo", 0.08], ["Br to 1 Mo", 0.17]], "structure_Å": "Br1 0.00 0.00 2.12; H2 -0.52 -0.66 3.36; Mo(s) 0.21 -1.76 0.03; Mo(s) -1.86 0.16 0.02"}, "run_times": ["a search for a fragment's poses with the learned potential PET-MAD (68 atoms): 85 s on 16 vCPUs (AMD EPYC).", "relaxations with a learned potential, and not DFT (68 atoms): 7 s on one shared H100.", "rev-vdW-DF2 relaxation of a slab, 6 runs (66 to 68 atoms): 29 to 475 s each on 16 vCPUs (AMD EPYC, Intel Xeon).", "rev-vdW-DF2 single point on a slab, with a search for lower electronic states, 4 runs (66 to 68 atoms): 16 to 300 s each on 16 vCPUs (AMD EPYC).", "r²SCAN+rVV10 single point on a slab, with a search for lower electronic states, 2 runs (66 to 68 atoms): 117 to 121 s each on 16 vCPUs (AMD EPYC).", "optB88-vdW single point on a slab, with a search for lower electronic states, 2 runs (66 to 68 atoms): 36 to 56 s each on 16 vCPUs (AMD EPYC).", "RPBE single point on a slab, with a search for lower electronic states, 2 runs (66 to 68 atoms): 34 to 37 s each on 16 vCPUs (AMD EPYC).", "rev-vdW-DF2 force constants of an adsorbate by finite differences in the DFT code (68 atoms): 179 s on 16 vCPUs (AMD EPYC)."]}